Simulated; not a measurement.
{"formula": "OsSi", "space_group": "P2_13", "property": "an insulator's quasiparticle gap, as photoemission measures it", "method": {"name": "G₀W₀, starting from the crystal as relaxed in r²SCAN", "program": "dft", "settings": {"start": "PBE"}, "as_run": ["G₀W₀ from PBE, by the DFT code, on the structure that r²SCAN relaxed in the DFT code, with the screening's full dependence on frequency and without spin–orbit coupling or phonons."], "by_quantity": ["band gap, least direct gap: G₀W₀ from PBE"], "in_general": "One step of many-body perturbation theory corrects a starting functional's band edges for screened exchange and correlation. Excitons, phonons and spin–orbit coupling, which usually lower absorption edges, are left out. Started from r²SCAN it averaged 0.1 eV above 24 simple solids' measured gaps, and started from HSE06 0.3, scattering by 0.2. From r²SCAN, shallow filled d levels left gaps too narrow, by 1.4 eV in CuCl and 0.5 in ZnO, probably partly because our basis is incomplete. The DFT code calculates the quasiparticle levels. Our own scripts extrapolate them in plane waves and k-points, interpolate the corrections onto the crystal's denser bands, and for heavy atoms may estimate spin–orbit coupling from its effect in r²SCAN.", "caveats": ["One step of GW depends on its start. From PBE it usually leaves gaps too narrow, most with shallow filled d levels, or where it more than doubles PBE's gap."]}, "notes": ["G₀W₀ from PBE, by the DFT code, on the structure that r²SCAN relaxed in the DFT code, with the screening's full dependence on frequency and without spin–orbit coupling or phonons."], "caution": "Some of these results are doubtful; see the notes after them.", "values": {"band_gap_by_G₀W₀_from_PBE_in_eV": 0.68, "least_direct_gap_by_G₀W₀_from_PBE_in_eV": 0.74, "excess_of_the_least_direct_gap_over_the_band_gap_by_G₀W₀_from_PBE_in_eV": 0.06}, "structure": {"cell": {"a": 4.758}, "sites": [["Os", "4a", 0.1264, 0.1264, 0.1264], ["Si", "4a", 0.4145, 0.4145, 0.4145]], "relaxed_in": "r²SCAN", "starting_structure": "a measured one from the Crystallography Open Database"}, "notes_on_the_results": {"notes": ["Band gap by G₀W₀: 0.68 eV, indirect, from a point near k = (0.29, 0, 0) to a point near k = (0.4, 0.04, 0). At their nearest, the two edges' k-points lie 0.15 Å⁻¹ apart. The least direct gap is 0.74 eV, at a point near k = (0.35, 0, 0). Other k-points, in another valley or along a flat band, lie so near an edge in energy that whether the gap is direct is too close to tell. Taken at face value, the conduction band is 0.04 eV higher at a point near k = (0.31, 0.06, 0.19) than at a point near k = (0.4, 0.04, 0). Here k is in the reciprocal axes of the conventional cell.", "In PBE, G₀W₀'s two edge states lie 0.51 eV apart. With bare exact exchange in place of PBE's exchange and correlation they would lie 5.2 eV apart, so screening takes back 4.5 eV. The quasiparticles' weights Z are 0.77 at the top and 0.75 at the bottom.", "Convergence: 128 k-points, with the screening and the empty bands cut off at 100 eV, give an unconverged 0.85 eV. Extrapolating the mesh, from 64 and 128 points, changes that by 0.00 eV. Extrapolating the basis, by runs with harder PAW files and cutoffs of up to 400 eV on a coarser mesh, and by a remainder that is fitted to higher cutoffs in small cells, changes it by −0.16 eV. An edge lies between the mesh's points, where the correction is interpolated. The numerical error is about ±0.07 eV, mostly from the basis.", "Spin–orbit coupling narrows r²SCAN's gap by 0.32 eV."], "on_the_method": {"caveats": ["An edge lies between the mesh's points, where the correction is interpolated. The numerical error is about ±0.07 eV, mostly from the basis."], "uncertainty_of_the_calculation": {"band gap": "0.07 eV"}}}, "run_times": {"this_calculation": ["G₀W₀@PBE quasiparticle energies with their ground state, 6 runs (8 atoms): from 4 s (4 k-points, 285 bands, 100 eV screening cutoff) to 4.2 min (128 k-points, 285 bands, 100 eV screening cutoff) on 4 vCPUs (AMD EPYC), summing to 11 min.", "r²SCAN+SOC single point with band energies (8 atoms, 128 k-points, with a search for the band edges over many further k-points): 32 s on 16 vCPUs (AMD EPYC).", "r²SCAN single point with band energies (8 atoms, 250 k-points, bands at 3 k-points): 7 s on 4 vCPUs (Intel Xeon).", "Together these used 53 vCPU-minutes."]}}